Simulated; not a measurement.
{"formula": "Sr3Zn2In", "space_group": "P4/mmm", "property": "plasma frequency and Fermi velocity", "method": {"name": "r²SCAN", "program": "The DFT code and BoltzTraP2 26.3.1", "known_error": "In our tests on 28 metals, its plasma frequencies missed the measured ones by 13% in the median and were mostly too high, most of all in the magnets Fe and FeSn, at 1.7 and 2.6 times the measured."}, "notes": ["BoltzTraP2 interpolated the bands from 300 irreducible k-points. The sums over the Fermi surface are at 300 K, without spin–orbit coupling. The plasma frequency is Drude's, unscreened. All electrons are taken to have one mean free path λ, which isn't calculated. Correlations that make electrons heavier are left out."], "values": {"plasma_frequency_eV": 4.65, "rms_fermi_velocity_1e5_m_per_s": 6.54, "resistivity_times_mean_free_path_1e-16_ohm_m2": 16.3, "lowest_plasma_frequency_eV": 4.14, "highest_plasma_frequency_eV": 4.89, "resistivity_times_mean_free_path_along_best_axis_1e-16_ohm_m2": 14.2, "resistivity_times_mean_free_path_along_worst_axis_1e-16_ohm_m2": 23.3}, "structure": {"cell": {"a": 3.93, "c": 11.936}, "sites": [["Sr", "1a", 0, 0, 0], ["Sr", "2g", 0, 0, 0.3226], ["Zn", "2h", 0.5, 0.5, 0.1639], ["In", "1d", 0.5, 0.5, 0.5]], "relaxed_in": "r²SCAN", "starting_structure": "a calculated one from the Alexandria database"}, "ground_state": {"method": "r²SCAN", "program": "dft", "energy_above_hull_meV_per_atom": 48, "magnetic_order": "none"}, "notes_on_the_results": {"notes": ["The plasma frequency is 4.89 eV in the ab plane and 4.14 along c, with a root mean square of 4.65. On their own k-mesh, these sums have 0.60 states per eV and atom at the Fermi level.", "The resistivity times λ is 14.2 × 10⁻¹⁶ Ω m² in the ab plane and 23.3 along c, with a harmonic mean of 16.3."]}, "run_times": {"this_property": ["r²SCAN single point with band energies, 2 runs (6 atoms, 256 k-points): 14 s (bands at 126 k-points) and 16 s (bands at 56 k-points) on 4 vCPUs (AMD EPYC).", "r²SCAN single point with band energies, 3 runs (6 atoms, 256 k-points): from 9 s (bands at 300 k-points) to 12 s (bands at 320 k-points) on 16 vCPUs (AMD EPYC), summing to 32 s.", "BoltzTraP2, band interpolation and Boltzmann transport, 3 runs (6 atoms, 6 bands): from 15 s (126 irreducible k-points) to 16 s (300 irreducible k-points) on 4 vCPUs (Intel Xeon), summing to 47 s.", "Together these used 14 vCPU-minutes."]}}